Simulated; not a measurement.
{"formula": "Fe5O8", "space_group": "C2/m", "property": "band gap and magnetic moments under pressure", "method": {"name": "r²SCAN+U (U = 2.5 eV on Fe), from cells of slightly less and more volume with the shape and atoms relaxed, at 0 K", "program": "dft", "known_error": "In our tests of r²SCAN on nine mostly stiff crystals without moments, the gap's dE/d ln V was on average 1.0 eV from the measured one and its dE/dP 7 meV per GPa, though a soft crystal's error per GPa can be many times that, and those tests say nothing of a magnet's slopes."}, "notes": ["The remaining notes are on the crystal's structure and ground state.", "In our tests on oxides, the gap in r²SCAN with a U missed measured ones by 0.5 eV on average, and was about as often too wide as too narrow.", "r²SCAN+U can choose the wrong magnetic order, or give one to a crystal that really has none."], "caution": "The crystal's structure or ground state is in some doubt; see the notes after the results.", "values": {"gap_slope_with_pressure_meV_per_GPa": 17.5, "gap_slope_with_log_volume_eV": -2.46, "least_direct_gap_slope_with_log_volume_eV": -1.95, "log_moment_slope_with_log_volume": 0.15, "hydrostatic_bulk_modulus_GPa": 141}, "structure": {"cell": {"a": 9.654, "b": 5.815, "c": 5.033, "beta": 96.66}, "sites": [["Fe", "2a", 0, 0, 0], ["Fe", "4h", 0, 0.2582, 0.5], ["Fe", "4i", 0.2924, 0, 0.9339], ["O", "4i", 0.0996, 0, 0.3271], ["O", "4i", 0.3918, 0, 0.6438], ["O", "8j", 0.1285, 0.2293, 0.8576]], "relaxed_in": "r²SCAN+U (U = 2.5 eV on Fe)", "starting_structure": "a guess, made by putting other elements into another crystal's structure, and relaxing or resizing it with learned potentials"}, "ground_state": {"method": "r²SCAN+U", "program": "dft", "energy_above_hull_meV_per_atom": 83, "band_gap_eV": 0.41, "magnetic_order": "ferrimagnetic"}, "notes_on_the_results": {"notes": ["With 2% less and more volume (steps of 0.02 in ln V), and the shape and atoms relaxed, in the same magnetic order, the pressure changes by +2.91 and −2.72 GPa, which is a bulk modulus of 141 GPa. Each 1% of volume changes a by 0.51%, b by 0.16% and c by 0.35%, and the angles too.", "The r²SCAN+U gap changes by +51 meV when squeezed and by −47 meV when stretched, so dE/d ln V is −2.46 eV and dE/dP is 17.5 meV per GPa.", "The least direct gap changes by +40 meV when squeezed and by −38 meV when stretched, so its dE/d ln V is −1.95 eV and its dE/dP is 13.9 meV per GPa.", "The integral of the spin density's size, which is 1.66 μB per atom, changes by −0.31% when squeezed and by +0.30% when stretched, so d ln m/d ln V is 0.15. The net moment doesn't change.", "The remaining notes are on the crystal's structure and ground state.", "The crystal's relaxation moved far from the starting structure.", "Another structure of this formula, one from the Materials Project in space group P4_332, lies 8 meV per atom below the crystal."]}, "run_times": {"this_property": ["r²SCAN+U relaxation in a fixed cell, 9 runs (13 atoms, 288 k-points, spin-polarised): from 14 s (2 steps) to 89 s (5 steps) on 16 vCPUs (AMD EPYC), summing to 4.8 min.", "r²SCAN+U single point with band energies, 3 runs (13 atoms, 288 k-points, spin-polarised): from 11 s (bands at 70 k-points) to 14 s (bands at 78 k-points) on 16 vCPUs (AMD EPYC), summing to 39 s.", "Together these used 87 vCPU-minutes."]}}